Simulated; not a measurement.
{"series": "Lone atoms going under TiN(100)", "what_changes": "the guest", "about": "These values are gathered from the members' own records, and the series may have further members that aren't given here. A pair of members is compared in the methods that have both. The methods disagree on it if two put it in opposite orders, each by more than any stated margin, and it's otherwise too close to tell if one is within that margin. Signs are counted likewise. A percentage is null where the mean size is within the margin. Agreement between methods doesn't show that they're right.", "quantities": [{"quantity": "the shallow state's energy over that on the face, in eV", "methods_and_checks": ["Plane-wave PAW DFT in VASP 6.6.1, with its usual datasets at 450 eV. rev-vdW-DF2 made the structures, from the proposals of the learned potential PET-MAD. RPBE, BEEF-vdW and r²SCAN+rVV10 are single points on those, with all lengths scaled to each one's own lattice. The face is an ideal one, in a small cell with no other defect, and energies are electronic unless they say otherwise. The shallow zone is the first 2 to 3 Å under the face, and the deep one the next as many. The values are for one atom going under, while any others stay on the face. Our check against measurements, mostly quoted ones, had only lone atoms in pure metals, with no halogen and only two on a lattice site. It added the interstitials' zero-point energies. For the deepest H's energy against the enthalpy of solution in the bulk, in 14 cases (H), rev-vdW-DF2 was off by a mean 0.11 eV (24% of their mean size), and by 21% in the changes between them, which met our mark. The first figure is 42% in RPBE, 52% in BEEF-vdW and 23% in r²SCAN+rVV10. For the face's state against the deepest, beside the enthalpy of segregation, in 15 cases (C, S, Si and H), rev-vdW-DF2 was off by a mean 0.29 eV (23% of their mean size), and by 56% in the changes between them, which missed our mark. The first figure is 25% in RPBE, 25% in BEEF-vdW and 30% in r²SCAN+rVV10. Those on a lattice site were off by 0.70 eV (50%) and 0.75 eV (79%), against measurements that we had marked beforehand as weak. For the barriers against measured ones, most of which are of diffusion in the bulk and were set beside the inner hop's, in 15 cases (C, H, N and O), rev-vdW-DF2 was off by a mean 0.24 eV (18% of their mean size), and by 34% in the changes between them, which missed our mark. The first figure is 17% in RPBE, 19% in BEEF-vdW and 19% in r²SCAN+rVV10."], "members": [{"member": "H", "note": "The state on the face may be a magnet, as its test with spin gave no usable energy.", "rev-vdW-DF2": 1.74, "RPBE": 1.61, "BEEF-vdW": 1.7, "r²SCAN+rVV10": 2.0}, {"member": "B", "note": "The top before the shallow state is 0.03 eV lower with spin in rev-vdW-DF2, with a moment of 0.8 μB. Every method's energy includes that gain, and the structure wasn't relaxed with it. ", "rev-vdW-DF2": 2.13, "RPBE": 2.08, "BEEF-vdW": 2.02, "r²SCAN+rVV10": 2.54}, {"member": "C", "note": "The state on the face may be a magnet, as its test with spin gave no usable energy. The shallow state has one of the film's atoms 1.5 Å off its site, so its energy includes that rearrangement. The deep state has one of the film's atoms 1.4 Å off its site, so its energy includes that rearrangement.", "rev-vdW-DF2": -0.64, "RPBE": -0.88, "BEEF-vdW": -0.77, "r²SCAN+rVV10": -0.69}, {"member": "O", "note": "The shallow state has one of the film's atoms 1.4 Å off its site, so its energy includes that rearrangement.", "rev-vdW-DF2": 3.21, "RPBE": 3.4, "BEEF-vdW": 3.32, "r²SCAN+rVV10": 3.52}], "agreement": {"margin": 0.05, "all methods": {"on_each_member's_sign": {"agree": 4, "disagree": 0}, "on_each_pair's_order": {"agree": 6, "disagree": 0}}, "RPBE against rev-vdW-DF2": {"on_each_member's_sign": {"agree": 4, "disagree": 0}, "on_each_pair's_order": {"agree": 6, "disagree": 0}, "mean_difference": -0.0575, "mean_absolute_difference_as_percent_of_the_mean_size": 7.9, "mean_absolute_difference_in_changes_between_members_as_percent_of_their_mean_size": 11.5}, "BEEF-vdW against rev-vdW-DF2": {"on_each_member's_sign": {"agree": 4, "disagree": 0}, "on_each_pair's_order": {"agree": 6, "disagree": 0}, "mean_difference": -0.0425, "mean_absolute_difference_as_percent_of_the_mean_size": 5.1, "mean_absolute_difference_in_changes_between_members_as_percent_of_their_mean_size": 6.6}, "r²SCAN+rVV10 against rev-vdW-DF2": {"on_each_member's_sign": {"agree": 4, "disagree": 0}, "on_each_pair's_order": {"agree": 6, "disagree": 0}, "mean_difference": 0.233, "mean_absolute_difference_as_percent_of_the_mean_size": 13.3, "mean_absolute_difference_in_changes_between_members_as_percent_of_their_mean_size": 12.0}}}, {"quantity": "the deep state's energy over that on the face, in eV", "methods_and_checks": ["Plane-wave PAW DFT in VASP 6.6.1, with its usual datasets at 450 eV. rev-vdW-DF2 made the structures, from the proposals of the learned potential PET-MAD. RPBE, BEEF-vdW and r²SCAN+rVV10 are single points on those, with all lengths scaled to each one's own lattice. The face is an ideal one, in a small cell with no other defect, and energies are electronic unless they say otherwise. The shallow zone is the first 2 to 3 Å under the face, and the deep one the next as many. The values are for one atom going under, while any others stay on the face. Our check against measurements, mostly quoted ones, had only lone atoms in pure metals, with no halogen and only two on a lattice site. It added the interstitials' zero-point energies. For the deepest H's energy against the enthalpy of solution in the bulk, in 14 cases (H), rev-vdW-DF2 was off by a mean 0.11 eV (24% of their mean size), and by 21% in the changes between them, which met our mark. The first figure is 42% in RPBE, 52% in BEEF-vdW and 23% in r²SCAN+rVV10. For the face's state against the deepest, beside the enthalpy of segregation, in 15 cases (C, S, Si and H), rev-vdW-DF2 was off by a mean 0.29 eV (23% of their mean size), and by 56% in the changes between them, which missed our mark. The first figure is 25% in RPBE, 25% in BEEF-vdW and 30% in r²SCAN+rVV10. Those on a lattice site were off by 0.70 eV (50%) and 0.75 eV (79%), against measurements that we had marked beforehand as weak. For the barriers against measured ones, most of which are of diffusion in the bulk and were set beside the inner hop's, in 15 cases (C, H, N and O), rev-vdW-DF2 was off by a mean 0.24 eV (18% of their mean size), and by 34% in the changes between them, which missed our mark. The first figure is 17% in RPBE, 19% in BEEF-vdW and 19% in r²SCAN+rVV10."], "members": [{"member": "H", "note": "The state on the face may be a magnet, as its test with spin gave no usable energy.", "rev-vdW-DF2": 2.03, "RPBE": 2.03, "BEEF-vdW": 2.1, "r²SCAN+rVV10": 2.25}, {"member": "B", "note": "The top before the shallow state is 0.03 eV lower with spin in rev-vdW-DF2, with a moment of 0.8 μB. Every method's energy includes that gain, and the structure wasn't relaxed with it. ", "rev-vdW-DF2": 3.4, "RPBE": 3.19, "BEEF-vdW": 3.24, "r²SCAN+rVV10": 3.89}, {"member": "C", "note": "The state on the face may be a magnet, as its test with spin gave no usable energy. The shallow state has one of the film's atoms 1.5 Å off its site, so its energy includes that rearrangement. The deep state has one of the film's atoms 1.4 Å off its site, so its energy includes that rearrangement.", "rev-vdW-DF2": 2.59, "RPBE": 2.39, "BEEF-vdW": 2.48, "r²SCAN+rVV10": 2.69}, {"member": "O", "note": "The shallow state has one of the film's atoms 1.4 Å off its site, so its energy includes that rearrangement.", "rev-vdW-DF2": 4.6, "RPBE": 4.81, "BEEF-vdW": 4.78, "r²SCAN+rVV10": 4.74}, {"member": "P", "note": "The deep state isn't the lowest that was found. A structure with one of the film's atoms moved by over 1.5 Å lies 1.84 eV lower, in rev-vdW-DF2 on the structures' mesh, and such structures weren't sought for themselves.", "rev-vdW-DF2": 8.89, "RPBE": 8.31, "BEEF-vdW": 8.4, "r²SCAN+rVV10": 9.27}, {"member": "S", "note": "The deep state has one of the film's atoms 1.4 Å off its site, so its energy includes that rearrangement. The deep state isn't the lowest that was found. A structure with one of the film's atoms moved by over 1.5 Å lies 1.19 eV lower, in rev-vdW-DF2 on the structures' mesh, and such structures weren't sought for themselves.", "rev-vdW-DF2": 9.35, "RPBE": 9.22, "BEEF-vdW": 9.29, "r²SCAN+rVV10": 9.95}, {"member": "Cl", "rev-vdW-DF2": 11.87, "RPBE": 11.56, "BEEF-vdW": 11.71, "r²SCAN+rVV10": 12.46}], "agreement": {"margin": 0.05, "all methods": {"on_each_member's_sign": {"agree": 7, "disagree": 0}, "on_each_pair's_order": {"agree": 21, "disagree": 0}}, "RPBE against rev-vdW-DF2": {"on_each_member's_sign": {"agree": 7, "disagree": 0}, "on_each_pair's_order": {"agree": 21, "disagree": 0}, "mean_difference": -0.174, "mean_absolute_difference_as_percent_of_the_mean_size": 3.8, "mean_absolute_difference_in_changes_between_members_as_percent_of_their_mean_size": 6.3}, "BEEF-vdW against rev-vdW-DF2": {"on_each_member's_sign": {"agree": 7, "disagree": 0}, "on_each_pair's_order": {"agree": 21, "disagree": 0}, "mean_difference": -0.104, "mean_absolute_difference_as_percent_of_the_mean_size": 2.9, "mean_absolute_difference_in_changes_between_members_as_percent_of_their_mean_size": 5.3}, "r²SCAN+rVV10 against rev-vdW-DF2": {"on_each_member's_sign": {"agree": 7, "disagree": 0}, "on_each_pair's_order": {"agree": 21, "disagree": 0}, "mean_difference": 0.36, "mean_absolute_difference_as_percent_of_the_mean_size": 5.9, "mean_absolute_difference_in_changes_between_members_as_percent_of_their_mean_size": 5.5}}}, {"quantity": "the barrier from the face to the shallow state, in eV", "methods_and_checks": ["Plane-wave PAW DFT in VASP 6.6.1, with its usual datasets at 450 eV. rev-vdW-DF2 made the structures, from the proposals of the learned potential PET-MAD. RPBE, BEEF-vdW and r²SCAN+rVV10 are single points on those, with all lengths scaled to each one's own lattice. The face is an ideal one, in a small cell with no other defect, and energies are electronic unless they say otherwise. The shallow zone is the first 2 to 3 Å under the face, and the deep one the next as many. The values are for one atom going under, while any others stay on the face. Our check against measurements, mostly quoted ones, had only lone atoms in pure metals, with no halogen and only two on a lattice site. It added the interstitials' zero-point energies. For the deepest H's energy against the enthalpy of solution in the bulk, in 14 cases (H), rev-vdW-DF2 was off by a mean 0.11 eV (24% of their mean size), and by 21% in the changes between them, which met our mark. The first figure is 42% in RPBE, 52% in BEEF-vdW and 23% in r²SCAN+rVV10. For the face's state against the deepest, beside the enthalpy of segregation, in 15 cases (C, S, Si and H), rev-vdW-DF2 was off by a mean 0.29 eV (23% of their mean size), and by 56% in the changes between them, which missed our mark. The first figure is 25% in RPBE, 25% in BEEF-vdW and 30% in r²SCAN+rVV10. Those on a lattice site were off by 0.70 eV (50%) and 0.75 eV (79%), against measurements that we had marked beforehand as weak. For the barriers against measured ones, most of which are of diffusion in the bulk and were set beside the inner hop's, in 15 cases (C, H, N and O), rev-vdW-DF2 was off by a mean 0.24 eV (18% of their mean size), and by 34% in the changes between them, which missed our mark. The first figure is 17% in RPBE, 19% in BEEF-vdW and 19% in r²SCAN+rVV10."], "members": [{"member": "B", "note": "The top before the shallow state is 0.03 eV lower with spin in rev-vdW-DF2, with a moment of 0.8 μB. Every method's energy includes that gain, and the structure wasn't relaxed with it. ", "rev-vdW-DF2": 2.64, "RPBE": 2.38, "BEEF-vdW": 2.42, "r²SCAN+rVV10": 2.89}, {"member": "C", "note": "The state on the face may be a magnet, as its test with spin gave no usable energy. The shallow state has one of the film's atoms 1.5 Å off its site, so its energy includes that rearrangement. The deep state has one of the film's atoms 1.4 Å off its site, so its energy includes that rearrangement.", "rev-vdW-DF2": 0.34, "RPBE": 0.03, "BEEF-vdW": 0.08, "r²SCAN+rVV10": 0.57}, {"member": "O", "note": "The shallow state has one of the film's atoms 1.4 Å off its site, so its energy includes that rearrangement.", "rev-vdW-DF2": 3.25, "RPBE": 3.4, "BEEF-vdW": 3.34, "r²SCAN+rVV10": 3.58}], "agreement": {"margin": 0.05, "all methods": {"on_each_member's_sign": {"agree": 2, "disagree": 0, "too_close_to_tell": 1}, "on_each_pair's_order": {"agree": 3, "disagree": 0}}, "RPBE against rev-vdW-DF2": {"on_each_member's_sign": {"agree": 2, "disagree": 0, "too_close_to_tell": 1}, "on_each_pair's_order": {"agree": 3, "disagree": 0}, "mean_difference": -0.14, "mean_absolute_difference_as_percent_of_the_mean_size": 11.6, "mean_absolute_difference_in_changes_between_members_as_percent_of_their_mean_size": 15.8}, "BEEF-vdW against rev-vdW-DF2": {"on_each_member's_sign": {"agree": 3, "disagree": 0}, "on_each_pair's_order": {"agree": 3, "disagree": 0}, "mean_difference": -0.13, "mean_absolute_difference_as_percent_of_the_mean_size": 9.1, "mean_absolute_difference_in_changes_between_members_as_percent_of_their_mean_size": 12.0}, "r²SCAN+rVV10 against rev-vdW-DF2": {"on_each_member's_sign": {"agree": 3, "disagree": 0}, "on_each_pair's_order": {"agree": 3, "disagree": 0}, "mean_difference": 0.27, "mean_absolute_difference_as_percent_of_the_mean_size": 13.0, "mean_absolute_difference_in_changes_between_members_as_percent_of_their_mean_size": 3.4}}}]}